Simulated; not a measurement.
{"formula": "NbCoRu2", "space_group": "Amm2", "property": "orbital make-up of the electronic states", "method": {"name": "r²SCAN, with Löwdin's projections of the states", "program": "our DFT code", "known_error": "In our tests on 61 crystals, our DFT code and VASP agreed within 0.05 eV on a centre and 1 point on a share nine times in ten, but another choice of orbitals often changes a share by 10 to 60% of itself, and typically moves a centre by 0.1 eV, or by 0.3 for an early metal's d and 0.7 for a metal's p."}, "notes": ["Our DFT code projects the states on free atoms' orbitals, made orthogonal by Löwdin's method, and our own script averages over energy, so counts and shares are approximate.", "A shell's centre is the mean energy of the middle 80% of its filled states, over all its element's atoms, and its marks are the means around their 10% and 90% points. Its count includes its share of the bonds, so a formally empty shell has one too.", "Energies are from the Fermi level, and states are counted down to −12 eV, or −17 for Nb 4d. A shell may have gaps between its marks, so its centre is a mean and needn't be a level. Weight in a distant band can pull a mark far out, and the centre too.", "Densities of states are of both spins, and are converged to about 5%, except beside narrow peaks and in dips. Those at the Fermi level are averaged over about 0.1 eV, so beside a steep edge they take in its tail.", "The rest of the states lies in shells that aren't named, such as most elements' outer s, or in no orbital, as between the atoms. Most metals' empty p shells aren't projected on, so their neighbours' counts and shares take in part of that weight.", "The remaining notes are on the crystal's structure and ground state.", "r²SCAN puts the magnetic metals Cr, Fe and Co too low in energy beside many of their compounds, so one that has been made can seem unstable, most of all where that element is among its competing phases.", "r²SCAN can give a metal moments that are too large, or that the real one lacks, and can choose the wrong order."], "values": {"filled_shells": {"Nb 4d": {"electrons_per_atom": 4.2, "centre_eV": -2.7, "lower_mark_eV": -5.0, "upper_mark_eV": -0.5}, "Co 3d": {"electrons_per_atom": 7.7, "centre_eV": -2.28, "lower_mark_eV": -4.2, "upper_mark_eV": -0.6}, "Ru 4d": {"electrons_per_atom": 7.3, "centre_eV": -2.68, "lower_mark_eV": -4.8, "upper_mark_eV": -0.6}}, "states_at_the_fermi_level_per_eV_per_atom": 1.12, "mean_states_per_eV_per_atom_in_ranges_from_the_fermi_level": {"−1.5 to 0 eV": 1.37, "−0.3 to 0 eV": 1.15, "0 to 0.3 eV": 0.93, "0 to 1.5 eV": 0.69}, "shares_at_the_fermi_level_percent": {"Ru 4d": 47, "Nb 4d": 21, "Co 3d": 21, "the rest": 11}, "states_at_the_fermi_level_per_eV_per_atom_of_its_element": {"Nb 4d": 0.96, "Co 3d": 0.94, "Ru 4d": 1.05}}, "structure": {"cell": {"a": 4.328, "b": 5.493, "c": 9.363}, "sites": [["Nb", "2a", 0, 0, 0], ["Nb", "2b", 0.5, 0, 0.3272], ["Co", "4d", 0, 0.241, 0.7536], ["Ru", "2a", 0, 0, 0.5019], ["Ru", "2b", 0.5, 0, 0.8256], ["Ru", "4e", 0.5, 0.2453, 0.5845]], "relaxed_in": "r²SCAN", "starting_structure": "a calculated one, made by putting other elements into a structure from the Materials Project or the Crystallography Open Database and relaxing it with the learned potential PET-OMat"}, "ground_state": {"method": "r²SCAN", "program": "our DFT code", "energy_above_hull_meV_per_atom": 112, "magnetic_order": "antiferromagnetic"}, "notes_on_the_results": {"notes": ["Within 1.5 eV of the Fermi level the density of states, per eV and atom and averaged over about 0.1 eV, is highest (1.62) at the lower end of that range. Within 1.5 eV of the Fermi level it is lowest (0.55) at +0.45 eV."]}, "run_times": {"this_property": ["Our DFT code, r²SCAN single point with density of states (16 atoms, 224 k-points, 1,260-point k-mesh for the density of states, spin-polarised): 3.8 min on 16 vCPUs (AMD EPYC)."]}}